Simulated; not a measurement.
{"formula": "Sr2ZnN2", "space_group": "I4/mmm", "property": "a calculation that gave no result", "of": {"calculation": "a search for hops corrected by DFT", "settings": {"ion": "Zn", "by": "interstitial", "directions": 1}}, "method": {"name": "a search for hops corrected by DFT, for the crystal as relaxed in r²SCAN", "program": "UPET 0.3.1, and the DFT code"}, "notes": ["The remaining notes are on the crystal's structure and ground state.", "The gap in r²SCAN is typically 20 to 30% too narrow, by our tests."], "structure": {"cell": {"a": 3.853, "c": 12.773}, "sites": [["Sr", "4e", 0, 0, 0.3415], ["Zn", "2a", 0, 0, 0], ["N", "4e", 0, 0, 0.1425]], "relaxed_in": "r²SCAN", "starting_structure": "a measured one from the Crystallography Open Database"}, "ground_state": {"method": "r²SCAN", "program": "dft", "energy_above_hull_meV_per_atom": 0, "magnetic_order": "none"}, "notes_on_the_results": {"notes": ["No barrier is given for interstitial Zn, since what the learned potential takes for a saddle is, in DFT, lower than the place that it leads from, so the true saddle wasn't found. The search ran in the learned potential PET-MAD, in a supercell of 45 atoms that repeats every 10.4 Å, with the crystal's lattice held. The interstitial is made by adding Zn²⁺, against a uniform background charge. As the potential relaxes it in this supercell, without DFT, the interstitial can rest in several forms. Form A is at (0.00, 0.50, 0.25), with 4 N at 2.10 Å and 4 Sr at 2.63 Å. Form B, which is 0.18 eV higher, is at (0.00, 0.50, 0.38), with 2 N at 1.83 Å, 2 Sr at 2.63 Å and 2 Zn at 2.54 Å. Form C, which is 0.66 eV higher, is a pair of Zn atoms 2.27 Å apart that share one Zn site. In r²SCAN, form A is the lowest, and form B is 0.19 eV higher and form C is 0.83 eV higher. Energies are counted from the interstitial's lowest form, and the potential's values, in the same supercell, are in brackets. Those values, all of the potential's other figures below and the lengths of the hops come from structures that the potential relaxed and DFT didn't. The interstitial's hops calculated in r²SCAN are one from form B to form C, in which 2 atoms move together, by 1.72 and 1.14 Å, with its saddle at 0.74 eV (0.98); one from form A to form A, of 2.72 Å along ⟨110⟩, at 0.94 eV (1.05). The potential's own energies, on structures that it relaxed and DFT didn't, give 0.98 eV in this supercell. Taken as they stand, DFT's give a path along a, or along a like direction in a separate row at 0.83 eV. That figure fails a check, so it may be far off, and doesn't count as a value. In the supercell the potential has 1.05 eV for the saddle that limits its own easiest path, and on the same structures, with no atom moved, a second potential, PET-OMat, has 0.97 eV."]}, "run_times": {"this_calculation": ["The learned potential PET-MAD, relaxations and nudged elastic bands for an interstitial's hops, then single points of the smaller cell in PET-OMat (46 atoms, at least 5 paths, minima and saddles relaxed again with 271 atoms): 3.6 min on 16 vCPUs (AMD EPYC).", "The learned potential PET-MAD, finite-difference Hessian to precondition DFT's steps, 5 runs (46 atoms): 24 to 34 s each on 4 vCPUs (AMD EPYC), summing to 2.6 min.", "r²SCAN single point, 19 runs (46 atoms, 1 k-point, charged cell): 10 to 24 s each on 4 vCPUs (Intel Xeon), summing to 6.3 min.", "Together these used 94 vCPU-minutes."]}}